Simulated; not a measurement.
{"title": "On α-cristobalite SiO₂(101) with 4.9 F per nm², BBr₃ hands one Br to one Si atom, and leaves with one of the surface's halogen atoms", "sort": "barrier of a ligand exchange", "process": "A model of a step in thermal atomic layer etching. Materials and reagents are varied systematically, so this pair needn't be a known or workable etch.", "equation": "F* + BBr₃ → Br* + BFBr₂", "notation": "A star marks what is bound to the surface. Each gas is the one written molecule, though some would condense or form dimers, as those of Al and Ga do strongly.", "surface": "α-cristobalite SiO₂(101) with 4.9 F per nm². The reacting atom is one of the top Si atoms, chosen for its bonds to F. It starts with 3 O and 1 F as neighbours, of which 1 F is terminal. Only paths that hand the ligand to that atom were searched.", "series": [{"series": "On fluorides and fluorinated surfaces, BBr₃ hands one Br to a metal atom, and leaves with one of the surface's halogen atoms", "what_changes": "the surface", "here": "α-cristobalite SiO₂(101) with 4.9 F per nm²"}, {"series": "On α-cristobalite SiO₂(101) with 4.9 F per nm², a reagent hands one Br to one Si atom, and leaves with one of the surface's halogen atoms", "what_changes": "the reagent", "here": "BBr₃"}, {"series": "On α-cristobalite SiO₂(101) with 4.9 F per nm², BL₃ hands one L to one Si atom, and leaves with one of the surface's halogen atoms", "what_changes": "the ligand L", "here": "Br"}], "method": {"slab": "The slab was cut from the bulk crystal, with two sheets of tetrahedra. Its lowest layers are held at the bulk's places, and their cut bonds are capped with H. Its top was annealed with the learned potential PET-MAD-S 1.6, and r²SCAN+rVV10 then chose among several forms. For this record DFT relaxed all but the 40 held atoms of the slab's 104 (Si₃₂H₈O₅₆F₈), in a periodic cell of 12.86 by 12.86 Å at 99° (1.63 nm²) that is 25 Å high.", "dft": "Plane-wave PAW DFT, with a cutoff of 570 eV (around which the plane waves fade out), the Γ point alone, Gaussian smearing of 0.02 eV and a dipole correction. Each gas is one molecule in a box, at the same cutoff. Structures were converged on r²SCAN+rVV10's own forces, to 0.03 eV/Å unless a doubt says otherwise, by our optimiser, in which a learned potential only chooses the next point. Each energy is then a single point with a search for lower electronic states, magnetic ones included. The values in HSE06-D3(BJ), rev-vdW-DF2, RPBE and ωB97M-V are such single points on r²SCAN+rVV10's structures, and not those methods' own minima or saddles. RPBE has no dispersion term, so can put a state that dispersion binds, as it does a large adsorbed molecule, far too high.", "search": "Paths were searched with the potential PET-MAD (PET-MAD-S 1.6, learned from r²SCAN without spin), with D3(BJ) added. From 3 choices of reacting atoms it relaxed 224 poses with the bonds half made, tried to climb from 32 of them to saddles, and drove the bonds from 20 other starts, and found 45 paths, repeats included. 2 of the lowest paths were then tried in DFT. The record gives one that runs downhill from the gas if there is one, and otherwise the lowest, preferring those without side reactions. Each saddle has a negative curvature in DFT, and was followed down on both sides. A lower path, or another reaction altogether, may exist. Any barrier between the gas and the path's start wasn't searched for in DFT. Where a path's products lie above its saddle, it was ranked mostly by their energy in the potential. The potential also searched for deeper bound states, from about 30 starts in which the ligand had already passed. By the potential, none was deep enough for its rise to the products to exceed the path's largest.", "clusters": "A value “on a cluster” is the slab's in ωB97M-V, plus the named method's less ωB97M-V's on H3BBr3FO3Si, which is cut from each structure around the reacting atoms, with H on its 3 cut bonds. A gas is its own cluster. Those runs are the DFT code's, all-electron and scalar-relativistic, with the functionals in x2c-TZVPPall with added diffuse functions, and with no counterpoise correction. CCSD(T) is on restricted Hartree–Fock orbitals, with a frozen core and frozen natural orbitals, in x2c-TZVPPall, and MP2 adds the step to x2c-QZVPPall with diffuse functions, without extrapolating. Whatever the cluster leaves out, such as most of a molecule's binding by dispersion, stays the hybrid's. As a test of the cut, the change from r²SCAN+rVV10 to ωB97M-V in the barrier differs by 0.01 eV between cluster and slab, or 1% of that value.", "zero_point_terms": "They are harmonic, from the vibrations of 9 atoms at and around the reacting bonds, with all the others held.", "warnings": "The optimiser's points go through the program's interface for dynamics, which can warn of a trajectory's energy whenever the search jumps to an unrelated structure. A real change of electronic state at a given structure shows against its single point, and is then listed as a doubt."}, "known_errors": ["This sort missed our check against the temperatures at which chlorosilanes begin to exchange Cl for F on fluoride powders, which tests only an order. Over 14 cases, the path's highest point over the free reagent in r²SCAN+rVV10 put 16 of 22 like pairs (73%) in the measured order, where the mark was 75% and chance gives 50%. No other reagent or sort of surface was tested. Si(CH₃)₄, which doesn't react, lay above SiCl₄ on 5 of the 5 fluorides that have both values, where the mark was 5 of 6. No single step's measured barrier was found.", "A search with twice the effort and another seed led DFT to a highest saddle or a product over 0.1 eV lower in 8 of 28 repeated cases (by up to 1.19 eV), and to another sort of outcome in 3. On bare oxides alone, it found a lower one in 4 of 7. A finer k-mesh changed 14 cases' energies by 0.003 eV on average (0.4% of their mean size), and by at most 0.01.", "Molecules and crystals passed our check of the changes between like cases, against measured or tabulated enthalpies, which include the vibrations that these energies lack. r²SCAN+rVV10's mean errors, with their shares of the enthalpies' mean size, were 0.17 eV (5%) for 19 sublimations of halides, 0.10 eV (9%) for 13 gaseous dimers and adducts, 0.31 eV (33%) for 9 gas reactions that each exchange two to four F for Cl (half of it from InF₃ alone) and 0.33 eV (35%) for 4 reactions that form gaseous acetylacetonates. In the first two groups its values mostly lie above the enthalpies. On r²SCAN+rVV10's structures the four shares were 4, 8, 50 and 52% in HSE06-D3(BJ); 11, 10, 39 and 46% in rev-vdW-DF2; 43, 42, 41 and 53% in RPBE; 4, 5, 35 and 24% in ωB97M-V.", "Energies are electronic ones, extrapolated to no smearing, with no zero-point, thermal or entropy terms and no spin–orbit coupling. They hold for this slab and coverage, and the slab's size wasn't varied for this case."], "reacting_bonds": {"site_and_mechanism": "B goes to a terminal F of the same Si atom", "bonds_to_form": ["Br108–Si82", "B105–F102"], "bonds_to_break": ["B105–Br108"], "bonds_free_to_break_or_stay": ["F102–Si82"]}, "outcome": "One saddle was found on the path.", "values": [{"quantity": "barrier", "definition": "The energy of the saddle less that of the path's start.", "eV": {"r²SCAN+rVV10": 1.43, "CCSD(T) on a cluster": 1.59, "HSE06-D3(BJ)": 1.41, "rev-vdW-DF2": 1.36, "RPBE": 1.54, "ωB97M-V": 1.42}, "agreement": "The slab's 4 methods with dispersion span 0.07 eV, or 5% of r²SCAN+rVV10's value.", "zero_point_term_to_add_eV": {"r²SCAN+rVV10": -0.02}}, {"quantity": "saddle's energy from the gas", "definition": "The energy of the saddle less that of the reactants apart. It's negative where the saddle lies below the gas's level.", "eV": {"r²SCAN+rVV10": 1.05, "CCSD(T) on a cluster": 1.21, "HSE06-D3(BJ)": 0.98, "rev-vdW-DF2": 1.07, "RPBE": 1.81, "ωB97M-V": 1.02}, "agreement": "The slab's 4 methods with dispersion agree on the sign, and span 0.09 eV, or 9% of r²SCAN+rVV10's value. RPBE, without dispersion, has the same sign as r²SCAN+rVV10.", "zero_point_term_to_add_eV": {"r²SCAN+rVV10": -0.01}}, {"quantity": "reverse barrier", "definition": "The energy of the saddle less that of the path's end.", "eV": {"r²SCAN+rVV10": 1.5, "CCSD(T) on a cluster": 1.59, "HSE06-D3(BJ)": 1.52, "rev-vdW-DF2": 1.44, "RPBE": 1.62, "ωB97M-V": 1.53}, "agreement": "The slab's 4 methods with dispersion span 0.09 eV, or 6% of r²SCAN+rVV10's value.", "zero_point_term_to_add_eV": {"r²SCAN+rVV10": -0.02}}, {"quantity": "largest rise", "definition": "Each method's own largest rise from one state to a later one, between the reactants and the products, among the states that it calculated. In r²SCAN+rVV10 it's from the path's start to the saddle.", "eV": {"r²SCAN+rVV10": 1.43, "CCSD(T) on a cluster": 1.59, "HSE06-D3(BJ)": 1.41, "rev-vdW-DF2": 1.36, "RPBE": 1.81, "ωB97M-V": 1.42}, "agreement": "The slab's 4 methods with dispersion span 0.07 eV, or 5% of r²SCAN+rVV10's value.", "zero_point_term_to_add_eV": {"r²SCAN+rVV10": -0.02}}, {"quantity": "adsorption energy", "definition": "The energy of the path's start less that of the reactants apart. It's negative where the gas binds, before it reacts. Only places near the reacting sites were searched.", "eV": {"r²SCAN+rVV10": -0.38, "CCSD(T) on a cluster": -0.39, "HSE06-D3(BJ)": -0.44, "rev-vdW-DF2": -0.29, "RPBE": 0.27, "ωB97M-V": -0.4}, "agreement": "The slab's 4 methods with dispersion agree on the sign, and span 0.15 eV, or 39% of r²SCAN+rVV10's value. RPBE, without dispersion, has the opposite sign to r²SCAN+rVV10.", "zero_point_term_to_add_eV": {"r²SCAN+rVV10": 0.01}}, {"quantity": "reaction energy", "definition": "The energy of the products apart less that of the reactants apart. It's negative where the step releases energy. The surface after was relaxed from this path's end, and may not be in its lowest form.", "eV": {"r²SCAN+rVV10": -0.08, "CCSD(T) on a cluster": -0.03, "HSE06-D3(BJ)": -0.16, "rev-vdW-DF2": -0.09, "RPBE": -0.01, "ωB97M-V": -0.14}, "agreement": "The slab's 4 methods with dispersion agree on the sign, and span 0.08 eV.", "zero_point_term_to_add_eV": {"r²SCAN+rVV10": 0.0}}, {"quantity": "reaction energy before anything leaves", "definition": "The energy of the path's end less that of the reactants apart.", "eV": {"r²SCAN+rVV10": -0.45, "CCSD(T) on a cluster": -0.39, "HSE06-D3(BJ)": -0.54, "rev-vdW-DF2": -0.38, "RPBE": 0.2, "ωB97M-V": -0.51}, "agreement": "The slab's 4 methods with dispersion agree on the sign, and span 0.16 eV, or 36% of r²SCAN+rVV10's value. RPBE, without dispersion, has the opposite sign to r²SCAN+rVV10.", "zero_point_term_to_add_eV": {"r²SCAN+rVV10": 0.01}}, {"quantity": "desorption energy of what leaves", "definition": "The energy of the products apart less that of the path's end. It includes the surface's relaxation afterwards, and no barrier to it was searched for.", "eV": {"r²SCAN+rVV10": 0.37, "CCSD(T) on a cluster": 0.36, "HSE06-D3(BJ)": 0.38, "rev-vdW-DF2": 0.28, "RPBE": -0.21, "ωB97M-V": 0.37}, "agreement": "The slab's 4 methods with dispersion agree on the sign, and span 0.10 eV, or 27% of r²SCAN+rVV10's value. RPBE, without dispersion, has the opposite sign to r²SCAN+rVV10.", "zero_point_term_to_add_eV": {"r²SCAN+rVV10": -0.01}}], "rate_constants": {"about": "log₁₀ of rates in s⁻¹ over one saddle at one site, by harmonic transition-state theory. Each takes its method's energies, and r²SCAN+rVV10's quantum vibrations of the atoms that the zero-point terms cover, with those under 50 cm⁻¹ raised to that. The spread is that of the methods with dispersion. It isn't the whole error, since tunnelling, other paths, anharmonic motion and the other atoms' entropy are left out. None is given where a barrier is too low for the theory, or from a molecule that the method binds by under 3kT. They haven't been checked against measurements, and aren't rates of growth or etching.", "tables": [{"of": "From the gas over the saddle. It's for a free site and an ideal gas at 1 Torr, and holds while adsorbed molecules mostly desorb again. None is given where they would mostly fill the site.", "rates": [{"celsius": 150, "log10_per_second": {"r²SCAN+rVV10": -12.8, "CCSD(T) on a cluster": -14.7, "HSE06-D3(BJ)": -11.9, "rev-vdW-DF2": -13.0, "RPBE": -21.9, "ωB97M-V": -12.4}, "spread_in_decades": 2.8}, {"celsius": 250, "log10_per_second": {"r²SCAN+rVV10": -10.3, "CCSD(T) on a cluster": -11.8, "HSE06-D3(BJ)": -9.6, "rev-vdW-DF2": -10.5, "RPBE": -17.7, "ωB97M-V": -10.0}, "spread_in_decades": 2.2}, {"celsius": 350, "log10_per_second": {"r²SCAN+rVV10": -8.5, "CCSD(T) on a cluster": -9.8, "HSE06-D3(BJ)": -8.0, "rev-vdW-DF2": -8.7, "RPBE": -14.7, "ωB97M-V": -8.3}, "spread_in_decades": 1.8}]}, {"of": "From the path's start over the saddle. The molecule can desorb instead, so this doesn't rank gases by how readily they react.", "rates": [{"celsius": 150, "log10_per_second": {"r²SCAN+rVV10": -5.0, "CCSD(T) on a cluster": -7.0, "HSE06-D3(BJ)": -4.8, "rev-vdW-DF2": -4.2, "RPBE": null, "ωB97M-V": -4.9}, "spread_in_decades": 2.8}, {"celsius": 250, "log10_per_second": {"r²SCAN+rVV10": -1.8, "CCSD(T) on a cluster": -3.4, "HSE06-D3(BJ)": -1.7, "rev-vdW-DF2": -1.2, "RPBE": null, "ωB97M-V": -1.7}, "spread_in_decades": 2.2}, {"celsius": 350, "log10_per_second": {"r²SCAN+rVV10": 0.4, "CCSD(T) on a cluster": -1.0, "HSE06-D3(BJ)": 0.5, "rev-vdW-DF2": 0.9, "RPBE": null, "ωB97M-V": 0.5}, "spread_in_decades": 1.9}]}, {"of": "Backwards from the path's end over the saddle. The molecule can desorb instead, so this doesn't rank gases by how readily they react.", "rates": [{"celsius": 150, "log10_per_second": {"r²SCAN+rVV10": -6.3, "CCSD(T) on a cluster": -7.5, "HSE06-D3(BJ)": -6.6, "rev-vdW-DF2": -5.7, "RPBE": null, "ωB97M-V": -6.7}, "spread_in_decades": 1.8}, {"celsius": 250, "log10_per_second": {"r²SCAN+rVV10": -3.0, "CCSD(T) on a cluster": -3.9, "HSE06-D3(BJ)": -3.2, "rev-vdW-DF2": -2.4, "RPBE": null, "ωB97M-V": -3.3}, "spread_in_decades": 1.5}, {"celsius": 350, "log10_per_second": {"r²SCAN+rVV10": -0.7, "CCSD(T) on a cluster": -1.5, "HSE06-D3(BJ)": -0.8, "rev-vdW-DF2": -0.2, "RPBE": null, "ωB97M-V": -1.0}, "spread_in_decades": 1.3}]}]}, "states": {"about": "All of these are r²SCAN+rVV10's, unless a key names another method. An atom's number is its place in the cell, and a bonded neighbour is any atom within about 1.3 times the sum of the covalent radii, which at a saddle can be a mere contact. Energies count from the surface before the step, with any arriving gas far away. An imaginary wavenumber is from DFT's curvature along a direction that the optimiser's model gave, so its size is a lower limit. Stiff vibrations are the harmonic ones above 1300 cm⁻¹, of the atoms around the reacting bonds alone. A slab's gap and edges are those of the whole thin slab at its k-points, surface states and underside included, so they aren't the material's own. Where a molecule has no bound empty level, its LUMO is a state of its box. The dipole is the whole cell's, and is positive where its positive end is on top.", "in_order": [{"state": "the surface before the step", "is": "a minimum", "lengths_Å": {"F102–Si82": 1.57}, "bonded_neighbours_Å": {"Si82": "F102 1.57, O86 1.61, O80 1.61, O58 1.62", "F102": "Si82 1.57"}, "bader_charges_e": {"Si82": 3.37, "F102": -0.86}, "gap_eV": {"r²SCAN+rVV10": 7.07, "HSE06-D3(BJ)": 8.23}, "band_edges_from_the_vacuum_eV": {"r²SCAN+rVV10": {"highest_filled": -9.39, "lowest_empty": -2.32}, "HSE06-D3(BJ)": {"highest_filled": -10.29, "lowest_empty": -2.06}}, "dipole_e_Å": -1.07}, {"state": "the arriving gas", "is": "a molecule of BBr₃", "lengths_Å": {"B105–Br108": 1.9}, "bonded_neighbours_Å": {"B105": "Br108 1.90, Br106 1.90, Br107 1.90", "Br108": "B105 1.90"}, "bader_charges_e": {"B105": 1.73, "Br108": -0.58}, "homo_lumo_gap_eV": {"r²SCAN+rVV10": 4.63, "HSE06-D3(BJ)": 5.41}}, {"state": "the path's start", "is": "a minimum", "energy_eV": -0.38, "lengths_Å": {"Br108–Si82": 3.81, "B105–F102": 3.57, "B105–Br108": 1.91, "F102–Si82": 1.57}, "bonded_neighbours_Å": {"Si82": "F102 1.57, O86 1.61, O80 1.61, O58 1.62", "F102": "Si82 1.57", "B105": "Br106 1.89, Br107 1.90, Br108 1.91", "Br108": "B105 1.91"}, "bader_charges_e": {"Si82": 3.37, "F102": -0.86, "B105": 1.73, "Br108": -0.57, "sum over the atoms from the gas": 0.04}, "gap_eV": {"r²SCAN+rVV10": 4.61, "HSE06-D3(BJ)": 5.41}, "dipole_e_Å": -0.97}, {"state": "the saddle", "is": "a saddle", "energy_eV": 1.05, "lengths_Å": {"Br108–Si82": 2.48, "B105–F102": 1.5, "B105–Br108": 2.14, "F102–Si82": 1.9}, "angles_deg": {"B105–Br108–Si82": 77, "F102–Si82–Br108": 72, "Br108–B105–F102": 90, "Si82–F102–B105": 116}, "imaginary_wavenumber_per_cm": 87, "bonded_neighbours_Å": {"Si82": "O86 1.60, O80 1.62, O58 1.64, F102 1.90, Br108 2.48", "F102": "B105 1.50, Si82 1.90", "B105": "F102 1.50, Br106 1.93, Br107 1.94, Br108 2.14", "Br108": "B105 2.14, Si82 2.48"}, "bader_charges_e": {"Si82": 3.28, "F102": -0.9, "B105": 1.79, "Br108": -0.52}, "gap_eV": {"r²SCAN+rVV10": 4.6, "HSE06-D3(BJ)": 5.41}, "dipole_e_Å": -1.05}, {"state": "the path's end", "is": "a minimum", "energy_eV": -0.45, "lengths_Å": {"Br108–Si82": 2.18, "B105–F102": 1.32, "B105–Br108": 3.62, "F102–Si82": 3.9}, "bonded_neighbours_Å": {"Si82": "O86 1.61, O80 1.61, O58 1.62, Br108 2.18", "F102": "B105 1.32", "B105": "F102 1.32, Br106 1.90, Br107 1.90", "Br108": "Si82 2.18"}, "bader_charges_e": {"Si82": 3.25, "F102": -0.86, "B105": 2.02, "Br108": -0.71}, "gap_eV": {"r²SCAN+rVV10": 5.58, "HSE06-D3(BJ)": 6.4}, "dipole_e_Å": -0.89}, {"state": "the surface after the step", "is": "a minimum", "lengths_Å": {"Br108–Si82": 2.17}, "bonded_neighbours_Å": {"Si82": "O86 1.61, O80 1.62, O58 1.62, Br108 2.17", "Br108": "Si82 2.17"}, "bader_charges_e": {"Si82": 3.25, "Br108": -0.71}, "gap_eV": {"r²SCAN+rVV10": 6.19, "HSE06-D3(BJ)": 7.04}, "band_edges_from_the_vacuum_eV": {"r²SCAN+rVV10": {"highest_filled": -8.4, "lowest_empty": -2.21}, "HSE06-D3(BJ)": {"highest_filled": -8.99, "lowest_empty": -1.95}}, "dipole_e_Å": -0.97}, {"state": "the leaving gas", "is": "a molecule of BBr₂F", "lengths_Å": {"B105–F102": 1.31}, "stiff_vibrations_per_cm": [1314], "bonded_neighbours_Å": {"F102": "B105 1.31", "B105": "F102 1.31, Br106 1.90, Br107 1.90"}, "bader_charges_e": {"F102": -0.84, "B105": 2.03}, "homo_lumo_gap_eV": {"r²SCAN+rVV10": 5.66, "HSE06-D3(BJ)": 6.46}}]}, "structures": {"about": "Positions in Å of the reacting groups and the atoms that hold them, with the vacuum along +z. The minima and saddles are r²SCAN+rVV10's. The slab is periodic in its plane, so two bonded atoms may be printed a cell apart.", "the path's start": "O58 3.66 1.53 11.73; O80 2.19 3.57 12.39; Si82 3.50 2.73 12.79; O86 4.80 3.67 12.83; F102 3.30 2.14 14.23; B105 4.55 4.83 16.21; Br106 4.27 3.56 17.58; Br107 6.31 5.37 15.73; Br108 3.05 5.58 15.29", "the saddle": "O58 3.66 1.53 11.80; O80 2.26 3.52 12.36; Si82 3.57 2.73 12.91; O86 4.87 3.66 12.84; F102 4.25 1.45 14.13; B105 4.27 1.87 15.58; Br106 3.57 0.46 16.69; Br107 6.01 2.62 16.01; Br108 2.81 3.37 15.18", "the path's end": "O58 3.67 1.55 11.71; O80 2.20 3.59 12.39; Si82 3.50 2.73 12.80; O86 4.80 3.69 12.83; F102 6.98 2.47 14.57; B105 6.58 2.92 15.74; Br106 6.53 1.71 17.20; Br107 6.09 4.75 15.91; Br108 3.23 1.89 14.79"}, "run_times": ["search for a molecule's low forms with the learned potential OrbMol-v2, 2 runs (4 atoms): 11 to 13 s each on 8 vCPUs (AMD EPYC).", "search for the step's paths with the learned potential PET-MAD and D3(BJ) (108 atoms): 2,577 s on 16 vCPUs (AMD EPYC).", "r²SCAN+rVV10 relaxation, with the learned potential PET-MAD choosing the steps, 6 runs (104 to 108 atoms): 36 to 104 s each on 16 vCPUs (AMD EPYC, Intel Xeon).", "r²SCAN+rVV10 single point, with a search for lower electronic states, 9 runs (104 to 108 atoms): 45 to 221 s each on 16 vCPUs (AMD EPYC, AMD EPYC 9755, Intel Xeon).", "r²SCAN+rVV10 relaxation of a molecule in the DFT code, with the learned potential PET-MAD choosing the steps, 3 runs (4 atoms): 14 to 41 s each on 8 vCPUs (AMD EPYC).", "r²SCAN+rVV10 single point of a molecule in the DFT code, with a search for lower electronic states, 5 runs (4 atoms): 17 to 60 s each on 8 vCPUs (AMD EPYC, AMD EPYC 9755).", "r²SCAN+rVV10 search for saddles and their ends in the DFT code, with the learned potential PET-MAD choosing the steps (108 atoms): 830 s on 16 vCPUs (Intel Xeon).", "rev-vdW-DF2 single point of a molecule in the DFT code, with a search for lower electronic states, 4 runs (4 atoms): 21 to 47 s each on 8 vCPUs (AMD EPYC, Intel Xeon).", "RPBE single point of a molecule in the DFT code, with a search for lower electronic states, 4 runs (4 atoms): 10 to 20 s each on 8 vCPUs (AMD EPYC).", "HSE06-D3(BJ) single point of a molecule in the DFT code, with a search for lower electronic states, 3 runs (4 atoms): 32 to 46 s each on 8 vCPUs (AMD EPYC, Intel Xeon).", "ωB97M-V single point of a molecule in the DFT code, with a search for lower electronic states, 3 runs (4 atoms): 78 to 163 s each on 8 vCPUs (AMD EPYC, Intel Xeon).", "rev-vdW-DF2 single point, with a search for lower electronic states, 3 runs (104 atoms): 32 to 107 s each on 16 vCPUs (AMD EPYC, Intel Xeon).", "RPBE single point, with a search for lower electronic states, 3 runs (104 atoms): 19 to 32 s each on 16 vCPUs (AMD EPYC).", "HSE06-D3(BJ) single point, with a search for lower electronic states (104 atoms): 16 s on one H200.", "ωB97M-V single point, with a search for lower electronic states (104 atoms): 29 s on one H200.", "rev-vdW-DF2 single points on 4 structures in the DFT code, with a search for lower electronic states (108 atoms): 341 s on 16 vCPUs (Intel Xeon).", "RPBE single points on 4 structures in the DFT code, with a search for lower electronic states (108 atoms): 472 s on 16 vCPUs (Intel Xeon).", "HSE06-D3(BJ) single points on 4 structures in the DFT code, with a search for lower electronic states (108 atoms): 54 s on one H100.", "ωB97M-V single points on 4 structures in the DFT code, with a search for lower electronic states (108 atoms): 106 s on one H100.", "r²SCAN+rVV10 force constants by finite differences in the DFT code, 5 runs (104 to 108 atoms): 197 to 801 s each on 16 vCPUs (AMD EPYC, AMD EPYC 9755, Intel Xeon).", "r²SCAN+rVV10 force constants by finite differences in the DFT code, 2 runs (4 atoms): 119 to 142 s each on 8 vCPUs (AMD EPYC, Intel Xeon).", "search for bound states with the learned potential PET-MAD and D3(BJ) (108 atoms): 196 s on 16 vCPUs (Intel Xeon).", "HSE06-D3(BJ) single point, with a search for lower electronic states, 2 runs (104 atoms): 127 to 380 s each on 16 vCPUs (AMD EPYC, Intel Xeon).", "ωB97M-V single point, with a search for lower electronic states, 2 runs (104 atoms): 360 to 997 s each on 16 vCPUs (AMD EPYC, Intel Xeon).", "search for low forms with the learned potential PET-MAD and D3(BJ) (104 atoms): 1,753 s on 16 vCPUs (AMD EPYC).", "r²SCAN+rVV10 relaxation of a molecule in the DFT code, with the learned potential OrbMol-v2 choosing the steps, 2 runs (4 atoms): 14 to 15 s each on 16 vCPUs (AMD EPYC).", "HSE06-D3(BJ) single point of a molecule in the DFT code, with a search for lower electronic states (4 atoms): 11 s on one H200.", "ωB97M-V single point of a molecule in the DFT code, with a search for lower electronic states (4 atoms): 12 s on one H200.", "single points of a molecule or a capped cluster in HSE06-D3(BJ), ωB97M-V, r²SCAN+rVV10, in a triple-zeta basis, in the DFT code, 7 runs (4 to 12 atoms): 4 to 22 s each on 8 vCPUs (AMD EPYC, AMD EPYC 9755).", "CCSD(T) of a molecule or a capped cluster in a triple-zeta basis, with MP2 in a quadruple-zeta one, in the DFT code, 2 runs (4 to 8 atoms): 16 to 20 s each on 8 vCPUs (AMD EPYC).", "CCSD(T) of a molecule or a capped cluster in a triple-zeta basis, with MP2 in a quadruple-zeta one, in the DFT code, 2 runs (4 to 8 atoms): 18 to 27 s each on 16 vCPUs (AMD EPYC 9755).", "CCSD(T) of a molecule or a capped cluster in a triple-zeta basis, with MP2 in a quadruple-zeta one, in the DFT code, 3 runs (12 atoms): 24 to 39 s each on 32 vCPUs (AMD EPYC)."]}